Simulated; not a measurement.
{"formula": "Cs2CdZrS4", "space_group": "Fddd", "property": "electric field gradients and quadrupole couplings", "method": {"name": "r²SCAN+rVV10", "program": "dft", "known_error": "In our tests on 74 crystals, 83 quadrupole couplings of various elements lay typically 10% from the measured ones, and within 25% four times in five, though small ones can be far off."}, "notes": ["The gradients are for atoms at rest. Vzz is the tensor's principal value of largest size. A coupling is the size of eQVzz/h, for the isotope's tabulated quadrupole moment Q (Stone, IAEA, INDC(NDS)-0833, 2021).", "The remaining notes are on the crystal's structure and ground state.", "The gap in r²SCAN+rVV10 is typically 20 to 30% too narrow, by our tests."], "structure": {"origin_choice": 2, "cell": {"a": 6.179, "b": 14.11, "c": 24.697}, "sites": [["Cs", "16g", 0.125, 0.125, 0.4462], ["Cd", "8a", 0.125, 0.125, 0.125], ["Zr", "8b", 0.125, 0.125, 0.625], ["S", "32h", 0.1069, 0.276, 0.9294]], "relaxed_in": "r²SCAN+rVV10", "starting_structure": "a calculated one from the Alexandria database"}, "values": {"sites": {"Cs": {"Vzz_1e21_V_per_m2": 4.86, "asymmetry": 0.16, "isotope": "133Cs", "quadrupole_coupling_size_MHz": 0.403, "highest_NQR_line_MHz": 0.086}, "Cd": {"Vzz_1e21_V_per_m2": -7.09, "asymmetry": 0.12}, "Zr": {"Vzz_1e21_V_per_m2": 1.82, "asymmetry": 0.54, "isotope": "91Zr", "quadrupole_coupling_size_MHz": 7.74, "highest_NQR_line_MHz": 2.21}, "S": {"Vzz_1e21_V_per_m2": 7.04, "asymmetry": 0.19, "Vzz_axis": "towards a neighbouring Cd", "isotope": "33S", "quadrupole_coupling_size_MHz": 11.8, "highest_NQR_line_MHz": 5.94}}}, "ground_state": {"method": "r²SCAN+rVV10", "program": "dft", "energy_above_hull_meV_per_atom": 77, "magnetic_order": "none"}, "notes_on_the_results": {"notes": ["By Löwdin's projections, S's p orbital along the axis of Vzz holds 1.55 electrons, and the two across it 1.62 each on average. These counts move charge from anions to cations, so they compare only between sites with like neighbours, and to about 0.03 electron. In our tests an imbalance of under 0.2 electron followed the gradient poorly."]}, "run_times": {"this_property": ["r²SCAN+rVV10 single point with electric field gradients (16 atoms, 80 k-points): 14 s on 16 vCPUs (Intel Xeon).", "r²SCAN+rVV10 single point (16 atoms, 80 k-points): 23 s on 16 vCPUs (Intel Xeon).", "Together these used 9.9 vCPU-minutes."]}}